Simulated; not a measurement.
{"formula": "Hf3Nb2In3", "space_group": "Immm", "property": "Bader charges", "method": {"name": "r²SCAN, with Bader's analysis of the density", "program": "our DFT code", "known_error": "In our tests on over 100 crystals, our DFT code's and VASP's mean charges of an element differed by 0.01 e in the median, and by about 0.3 e at most, in perchlorates, where our DFT code's match a calculation with all the electrons."}, "notes": ["Sites are numbered by element in the order of the structure's list, and are given only where an element's atoms differ by 0.05 e or more.", "A Bader charge is not an oxidation state: in a salt it's usually smaller, and in an alloy it also counts how the atoms share the space.", "Our own script averages the atoms' charges, and gives any maximum of the density on a bond between two like atoms of a non-metal or metalloid to those atoms.", "Electrons between the atoms, as in an electride, count as an atom's unless the density has a maximum there.", "The values leave out spin–orbit coupling."], "caution": "The crystal's structure or ground state is in some doubt; see the notes after the results.", "values": {"mean_charges_e": {"Hf": 0.86, "Nb": 0.06, "In": -0.89}, "charges_of_unlike_sites_e": {"Hf1": 0.77, "Hf2": 0.9, "In1": -0.98, "In2": -0.85}, "mean_basin_volumes_Å3": {"Hf": 18.0, "Nb": 19.8, "In": 23.7}}, "structure": {"cell": {"a": 3.972, "b": 4.453, "c": 18.614}, "sites": [["Hf", "2a", 0, 0, 0], ["Hf", "4j", 0.5, 0, 0.3743], ["Nb", "4i", 0, 0, 0.2521], ["In", "2c", 0.5, 0.5, 0], ["In", "4j", 0.5, 0, 0.1333]], "relaxed_in": "r²SCAN", "starting_structure": "a calculated one from the Alexandria database"}, "ground_state": {"method": "r²SCAN", "program": "our DFT code", "energy_above_hull_meV_per_atom": 43, "magnetic_order": "none"}, "notes_on_the_results": {"notes": ["The remaining notes are on the crystal's structure and ground state.", "Another structure of this formula, one built by analogy with a form of Hf₃Nb₂Ga₃, in space group P6_3/mcm, lies 15 meV per atom below the crystal."]}, "run_times": {"this_property": ["Our DFT code, r²SCAN single point with Bader charges (8 atoms, 576 k-points): 39 s on 4 vCPUs (AMD EPYC)."]}}